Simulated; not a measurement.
{"formula": "K2CaV2O7", "space_group": "P-1", "property": "elastic stiffness", "method": {"name": "r²SCAN, from the stresses under strains of about 1% with the atoms relaxed, at 0 K", "program": "dft", "known_error": "In our tests of r²SCAN on semiconductors and insulators without moments, the bulk modulus was typically 6% from the measured one (167 crystals), and the shear modulus 4%, mostly too high (57)."}, "notes": ["The constants are the independent ones, in Voigt's notation, with x along a and y in the plane of a and b.", "The first three moduli are a polycrystal's, as Hill's means of Reuss's and Voigt's bounds, and they give the sound speeds and the Debye temperature. The hydrostatic bulk modulus is a single crystal's, in the limit of zero pressure. The minimum conductivity is Cahill's estimate of what vibrations alone would carry in the same solid fully disordered, at high temperature, and isn't the crystal's.", "An elastically stable crystal can still have unstable vibrations.", "The remaining notes are on the crystal's structure and ground state.", "In a chromate or an alkali metal's vanadate, the gap in r²SCAN can be too wide, as four were by 15 to 23% in our tests."], "values": {"bulk_modulus_GPa": 34.3, "shear_modulus_GPa": 22.8, "young_modulus_GPa": 55.9, "poisson_ratio": 0.23, "elastically_stable": true, "elastic_constants_GPa": {"C11": 73.5, "C12": 12.1, "C13": 27.2, "C22": 73.9, "C23": 17.5, "C33": 72.9, "C44": 21.8, "C55": 28.0, "C66": 19.6, "C14": -1.6, "C15": -4.7, "C16": -9.5, "C24": 3.3, "C25": 0.5, "C26": -14.6, "C34": 7.1, "C35": 1.9, "C36": -1.5, "C45": 0.9, "C46": -0.5, "C56": -5.2}, "density_g_per_cm3": 2.87, "hydrostatic_bulk_modulus_GPa": 31.5, "bulk_modulus_bounds_GPa": [31.5, 37.1], "shear_modulus_bounds_GPa": [20.7, 24.8], "universal_anisotropy_index": 1.2, "bulk_over_shear_modulus": 1.51, "young_moduli_along_x_y_z_GPa": [56.1, 58.7, 56.1], "linear_compressibilities_along_x_y_z_per_TPa": [11.3, 13.6, 6.79], "longitudinal_sound_speed_km_per_s": 4.75, "transverse_sound_speed_km_per_s": 2.82, "mean_sound_speed_km_per_s": 3.12, "debye_temperature_K": 368, "minimum_lattice_thermal_conductivity_W_per_m_K": 0.91}, "structure": {"cell": {"a": 5.799, "b": 7.148, "c": 10.433, "alpha": 99.64, "beta": 105.84, "gamma": 106.34}, "sites": [["K", "2i", 0.0775, 0.2225, 0.448], ["K", "2i", 0.3701, 0.109, 0.2112], ["Ca", "2i", 0.2792, 0.2718, 0.858], ["V", "2i", 0.1253, 0.7172, 0.8966], ["V", "2i", 0.2985, 0.7003, 0.3602], ["O", "2i", 0.0248, 0.7535, 0.0309], ["O", "2i", 0.0984, 0.8343, 0.3336], ["O", "2i", 0.1356, 0.442, 0.2535], ["O", "2i", 0.2211, 0.9373, 0.8557], ["O", "2i", 0.3724, 0.6859, 0.5232], ["O", "2i", 0.3732, 0.6266, 0.9287], ["O", "2i", 0.4379, 0.1969, 0.679]], "relaxed_in": "r²SCAN", "starting_structure": "a calculated one from the Materials Cloud three-dimensional crystals database, as copied in the data set Massive Atomic Diversity"}, "ground_state": {"method": "r²SCAN", "program": "dft", "energy_above_hull_meV_per_atom": 0, "magnetic_order": "none"}, "run_times": {"this_property": ["r²SCAN relaxation in a fixed cell for the elastic constants, 13 runs (24 atoms, 60 k-points): from 20 s (4 steps) to 35 s (6 steps) on 16 vCPUs (AMD EPYC), summing to 6.0 min."]}}